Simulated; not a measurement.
{"formula": "TaVO5", "space_group": "Pnma", "property": "Seebeck coefficient against doping and temperature", "of": {"carriers": "electrons"}, "method": {"name": "Boltzmann equation at a constant relaxation time, on r²SCAN's bands with spin–orbit coupling", "program": "The DFT code and BoltzTraP2 26.3.1", "known_error": "In our only tests with gaps over 1 eV in r²SCAN, on three oxides and TiCoSb, whose gaps reach 2.2 eV, it fell short of all 14 measured coefficients, typically by a third. Our checks add no k-points between the lines that a note describes, so a value can occasionally be off by several times what they show, above all where many bands cross near an edge, as in a supercell."}, "notes": ["Each mass is that of one parabolic band with as many electrons and the same conductivity or Seebeck coefficient.", "The values without an axis are for grains of all orientations side by side.", "While one sign of carrier conducts, the coefficient depends on how the relaxation time changes with energy, and not on its length. The second set of values has scattering in proportion to the density of states, which in doped crystals missed measurements by more, nearly always falling short, and sometimes had the wrong sign.", "Doping only moves the Fermi level in the static crystal's bands, which is crude at 10²¹ per cm³. Phonon drag and polarons are left out, and whether the crystal can be so doped or so heated isn't calculated.", "The remaining notes are on the crystal's structure and ground state.", "In our tests on thirteen oxides of pentavalent V, the gap in r²SCAN was from 13% narrower than the measured one to 30% wider, and more often wider."], "structure": {"cell": {"a": 11.895, "b": 5.55, "c": 6.974}, "sites": [["Ta", "4c", 0.0586, 0.25, 0.1573], ["V", "4c", 0.3456, 0.25, 0.9702], ["O", "4a", 0, 0, 0], ["O", "4c", 0.2046, 0.25, 0.0275], ["O", "4c", 0.423, 0.25, 0.1771], ["O", "8d", 0.1237, -0.0005, 0.342]], "relaxed_in": "r²SCAN", "starting_structure": "a measured one from the Crystallography Open Database"}, "values": {"net_doping_per_cm3": [1e+18, 1e+19, 1e+20, 1e+21], "seebeck_coefficient_microvolt_per_K": {"300 K": [-464, -270, -115, -31], "600 K": [-576, -380, -199, -70], "900 K": [-647, -449, -259, -108]}, "seebeck_coefficient_with_scattering_by_density_of_states_microvolt_per_K": {"300 K": [-408, -215, -54, 10], "600 K": [-496, -300, -118, 3], "900 K": [-558, -360, -170, -19]}, "seebeck_coefficient_by_axis_microvolt_per_K": {"a": {"300 K": [-464, -271, -114, -15], "600 K": [-571, -374, -192, -50], "900 K": [-634, -436, -245, -87]}, "b": {"300 K": [-466, -273, -122, -49], "600 K": [-593, -397, -219, -99], "900 K": [-675, -478, -288, -137]}, "c": {"300 K": [-462, -268, -111, -27], "600 K": [-570, -373, -192, -59], "900 K": [-636, -439, -249, -95]}}, "conductivity_over_relaxation_time_1e18_per_ohm_m_s": {"300 K": [0.036, 0.35, 3.3, 22], "600 K": [0.031, 0.31, 2.9, 19], "900 K": [0.025, 0.25, 2.4, 17]}, "conductivity_over_relaxation_time_by_axis_1e18_per_ohm_m_s": {"a": {"300 K": [0.038, 0.38, 3.5, 20], "600 K": [0.033, 0.33, 3.1, 18], "900 K": [0.026, 0.25, 2.4, 15]}, "b": {"300 K": [0.026, 0.26, 2.5, 22], "600 K": [0.024, 0.24, 2.4, 20], "900 K": [0.022, 0.22, 2.1, 18]}, "c": {"300 K": [0.043, 0.42, 3.9, 23], "600 K": [0.037, 0.36, 3.4, 20], "900 K": [0.028, 0.28, 2.7, 17]}}, "fermi_level_above_the_conduction_band_bottom_eV": {"300 K": [-0.07, -0.01, 0.09, 0.29], "600 K": [-0.21, -0.09, 0.05, 0.27], "900 K": [-0.38, -0.2, -0.01, 0.23]}, "conductivity_mass_in_electron_masses": {"300 K": [0.79, 0.8, 0.85, 1.3], "600 K": [0.9, 0.91, 0.96, 1.5], "900 K": [1.1, 1.1, 1.2, 1.7]}, "seebeck_mass_in_electron_masses": {"300 K": [0.79, 0.8, 0.92, 1.0], "600 K": [0.95, 0.96, 1.0, 1.2], "900 K": [1.1, 1.1, 1.1, 1.3]}, "highest_power_factor_over_relaxation_time_1e10_W_per_m_K2_s": {"300 K": 4.9, "600 K": 13, "900 K": 21}, "doping_at_that_power_factor_per_cm3": {"300 K": 3e+20, "600 K": 3e+20, "900 K": 4e+20}, "seebeck_coefficient_at_that_power_factor_microvolt_per_K": {"300 K": -80, "600 K": -134, "900 K": -154}, "with_a_coefficient_of_at_least_100_microvolt_per_K": {"highest_power_factor_over_relaxation_time_1e10_W_per_m_K2_s": {"300 K": 4.6}, "doping_at_that_power_factor_per_cm3": {"300 K": 1e+20}, "seebeck_coefficient_at_that_power_factor_microvolt_per_K": {"300 K": -100}}, "gap_of_these_bands_eV": 2.55}, "ground_state": {"method": "r²SCAN", "program": "dft", "energy_above_hull_meV_per_atom": 0, "magnetic_order": "none"}, "notes_on_the_results": {"notes": ["The bands have a gap of 2.55 eV, against a gap of 2.56 eV without spin–orbit coupling.", "Within 0.3 eV of their bottom, the conduction bands have minima at Γ (one valley) and at Γ (one valley, 0.12 eV higher).", "The sums count the calculated bands' states within 1.2 eV of the band edges, with BoltzTraP2's limit on the Fermi function's argument (fd._FD_XMAX) set to 60. For the second set, our script finds the mean squared velocity at each energy in bins of 0.005 meV, on up to eight randomly shifted k-meshes.", "BoltzTraP2 interpolated the bands from 378 k-points that symmetry leaves distinct, and misses further points near the edges by about 2 meV. The crystal's lattice planes lie up to 11.9 Å apart, so each k-point near a band edge was put on a line of 16 across the zone, at right angles to those planes. As a check, the sums were repeated with lines of half as many, and with a Fourier series that is smoother from one line to the next, each time with other random shifts. That changes the given tables of Seebeck coefficients and conductivities by 4% or less, with a coefficient's size taken as at least 86 μV/K and at most 500.", "The highest power factor is sought among the dopings of 10¹⁷ to 10²¹ per cm³ that give the coefficient the carriers' own sign, and leave the Fermi level within 0.5 eV of the gap. At 300 K its coefficient is under 100 μV/K in size, so the carriers' own conduction of heat would leave a poor thermoelectric."]}, "run_times": {"this_property": ["r²SCAN+SOC single point with band energies, 5 runs (28 atoms, 24 k-points): from 29 s (bands at 21 k-points) to 4.1 min (bands at 147 k-points) on 16 vCPUs, summing to 10 min.", "BoltzTraP2, band interpolation and Boltzmann transport, 3 runs (28 atoms, 22 bands): from 21 s to 29 s (both of those: 378 irreducible k-points) on 4 vCPUs (AMD EPYC), summing to 73 s.", "BoltzTraP2, band interpolation and search for valleys (28 atoms, 22 bands, 89 irreducible k-points): 3 s on 4 vCPUs (AMD EPYC).", "Together these used 2.8 vCPU-hours."]}}